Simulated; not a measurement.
{"formula": "Sr7Zr(BO3)6", "space_group": "R-3", "property": "point defect", "of": {"defect": "interstitial O"}, "method": {"name": "r²SCAN supercell at one k-point, searched from several starting structures in PBEsol, corrected for its size, and set against HSE06's band edges", "program": "VASP 6.6.1, with our DFT code for the band edges and the permittivity, and pydefect 0.10.1 for the correction"}, "notes": ["Charges from 0 to −2 were calculated, in a supercell of 64 atoms whose images lie 9.6 Å apart. There, at one mean-value k-point, away from Γ, VASP relaxed nine defect structures with PBEsol, and then, with r²SCAN, the best at each charge that the defect held. A relaxation stops, often at its first step in the second functional, once it is predicted to gain under 4 meV more in the first or 8 meV in the second, and that gain is counted. One that runs out of steps may have up to 50 meV left. The size correction (after Kumagai and Oba) uses a static permittivity of 10.5 to 11.0 by axis.", "The remaining notes are on the crystal's structure and ground state.", "The gap in r²SCAN is typically 20 to 30% too narrow, by our tests."], "caution": "Some of these results are doubtful; see the notes after them.", "values": {"host_band_gap_eV": 5.86, "stable_charges": [0, -1, -2], "further_charges_may_be_stable": true, "transition_levels": [{"charges": "0/-1", "above_valence_band_eV": 2.18, "below_conduction_band_eV": 3.68}, {"charges": "-1/-2", "above_valence_band_eV": 2.68, "below_conduction_band_eV": 3.18}], "formation_energy_with_fermi_level_at_valence_band_top_eV": {"0": 2.3, "-1": 4.48, "-2": 7.16}, "formation_energy_with_fermi_level_in_mid_gap_eV": 1.3, "growth_for_these_energies": {"favours_the_defect": "most", "chemical_potentials_from_elements_at_0_K_eV": {"O": -1.1}, "in_equilibrium_with": ["O₂ gas at 1000 K and 1 bar"]}, "opposite_growth": {"chemical_potentials_from_elements_at_0_K_eV": {"O": -4.36}, "in_equilibrium_with": ["solid Sr₃(BO₃)₂ from the Materials Project", "solid Sr₂Zr₇O₁₆ from the Materials Project", "solid ZrB₂ from the Materials Project"], "adds_to_formation_energy_eV": 3.26}, "unpaired_electrons": {"0": 0, "-1": 1, "-2": 0}, "capture_of_a_carrier": {"charge_before": -1, "captures": "electron", "zero_phonon_line_eV": 3.18, "relaxation_energy_eV": 2.02, "mean_phonon_energy_meV": null, "huang_rhys_factor": null, "classical_barrier_to_nonradiative_capture_eV": null, "emission_peak_if_radiative_eV": 1.16, "emission_width_at_300_K_eV": 0.94}}, "structure": {"cell": {"a": 12.511, "c": 9.448}, "sites": [["Sr", "3a", 0, 0, 0], ["Sr", "18f", 0.0415, 0.4618, 0.3177], ["Zr", "3b", 0, 0, 0.5], ["B", "18f", 0.055, 0.1997, 0.2426], ["O", "18f", 0.0093, 0.7441, 0.7973], ["O", "18f", 0.0423, 0.1575, 0.3837], ["O", "18f", 0.0501, 0.8678, 0.1564]], "relaxed_in": "r²SCAN", "starting_structure": "a calculated one from the Materials Cloud three-dimensional crystals database, as copied in the data set Massive Atomic Diversity"}, "ground_state": {"method": "r²SCAN", "program": "our DFT code", "energy_above_hull_meV_per_atom": 0, "magnetic_order": "none"}, "notes_on_the_results": {"notes": ["Aligned by the mean electrostatic potential, HSE06's valence-band top lies 0.83 eV below r²SCAN's, and its conduction-band bottom 0.36 eV above r²SCAN's, whose gap is 4.67 eV with the supercell's settings. Unless it is said below, a deep level stays put while those edges move, so its depth changes by that edge's shift.", "At a charge of −2, it has 1 B at 1.50 Å and 1 Zr at 2.01 Å, and 2 O atoms have moved 0.7 Å away from it. At a charge of −1, with one unpaired electron and 91% of the atoms' spin on two O, it has 1 B at 1.47 Å, and one O atom has moved 1.2 Å away from it. At a charge of 0, it has 1 O at 1.53 Å and 1 B at 1.54 Å, and one O atom has moved 0.8 Å away from it.", "From its element at 0 K, whatever else that would form, it costs 1.10 eV less.", "At a charge of −1 the defect can capture an electron from the conduction-band bottom, which frees 3.18 eV. The atoms then rearrange, by 23.9 amu^½ Å in mass-weighted distance, and give 2.02 eV to phonons, so the emission peaks at 1.16 eV. Of that relaxation, 0.35 eV is the correction for the cell's size, mostly for the ions' polarisation beyond it. The motion and its forces are only those within the cell. An atom moves by 1.5 Å or more, so that distance is too long if a like site lies nearer. By the forces that set off that motion, the phonons' mean energy is 69 meV, and so the Huang–Rhys factor is 29. That makes the band 0.88 eV wide at half its height in the cold, and 0.94 eV at 300 K. The two states' parabolas cross 0.17 eV up, which is the classical barrier to capture without light. Any error in HSE06's gap passes into these energies. One pair of parabolas doesn't describe so long a move, so the phonons' energy, the Huang–Rhys factor and the barrier can't be trusted. The electron is taken from its band's edge, though by this method it first traps itself in this crystal, by 1.13 eV, which would lower the zero-phonon line by as much. In our tests in GaN, this method's emission peaks were 0.15 to 0.9 eV too low.", "No run was made at a positive charge, since the search stops where PBEsol shows no level of the defect's own for more holes, so such a state isn't ruled out.", "O₂ is taken as no richer than at 1000 K and 1 bar, and all else is at 0 K. With the Fermi level less than 2.28 eV below the conduction-band bottom its energy is below zero, so it would form until it had pushed the Fermi level back.", "Each charge's spin was chosen at a k-point that splits degenerate levels, and in PBEsol unless another came close there, so a higher one may be the true one. Only its likeliest places were calculated, so a lower one may have been missed. Only the nearest neighbours are listed, so longer bonds may be left out. HSE06 often makes so wide a gap too narrow, by a few tenths of an eV or, in the widest, by over 2 eV, so levels may lie further from one edge or both than is given, and one just inside the true gap may be missed. The edges' error also passes into the formation energies of charged states, and of those with a shallow or localised carrier."], "on_the_method": {"known_error": "This sort of defect wasn't checked systematically, but donors' levels deeper than 0.1 eV were 0.4 eV from measured ones on average, and anion vacancies' 0.6 eV; formation energies were 0.5 eV off for Schottky and Frenkel pairs, nearly all in halides, and a like calculation of neutral oxygen vacancies was 0.8 eV off."}}, "run_times": {"this_property": ["Our DFT code, r²SCAN single point (32 atoms, 3×3×3 k-mesh): 14 s on 4 vCPUs (AMD EPYC).", "Our DFT code, HSE06 single point with band energies (32 atoms, 3×3×3 k-mesh, bands at 1 k-point): 97 s on 16 vCPUs (AMD EPYC).", "Our DFT code, r²SCAN single point with band energies (32 atoms, 54 k-points, bands at 4 k-points): 9 s on 16 vCPUs (AMD EPYC).", "Our DFT code, r²SCAN DFPT Γ-point phonons, permittivity and Born charges with their ground state (32 atoms, 3×3×3 k-mesh, further k-points of its own for the field's response): 60 s on 16 vCPUs (AMD EPYC).", "pydefect, finite-size charge corrections, 9 runs: 2 s each on 4 vCPUs, summing to 18 s.", "Its runs, timed or not, include those on the perfect crystal, and any on an element, but not those behind its hull of competing phases."]}}